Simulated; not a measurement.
{"material": "amorphous SiO₂/largely crystalline HfO₂ with an oxide layer of 75% La and 25% Rb", "family": "dipole layers between amorphous silica and largely crystalline hafnia", "design": {"dopant": "Rb", "codopant": "La", "share": 75}, "added_cations_1e14_per_cm2": {"La": 5.44, "Rb": 1.81}, "method": "Learned potentials made this structure. NEP89 quenched the two films, and PET-MAD relaxed them, and then, with every mass set to 25 u, melted the middle of the stack at 5000 K, held it at 3200 K for 4.5 ps, cooled it to 1400 K in 9 ps and then to 100 K, and relaxed it. r²SCAN at 500 eV (PAW, Γ point, dipole correction) then relaxed it for up to 12 steps, towards 0.12 eV/Å. Atoms tagged 0 stayed where the potentials put them, and those tagged 2 moved as one body. The undoped stacks' and crystalline oxides' values were calculated beforehand in the DFT code, with the same PAW files. A threshold shift is the vacuum step of a blank, which is the same stack with a layer of HfO₂, less this stack's.", "check_against_measurements": "This method missed its check: for six elements, differences between mean shifts were 0.32 V off, where 0.25 was allowed and predicting no change gives 0.44. That supports a large change's direction, and not its size. The other quantities are unchecked. No measured shift was compared for Rb.", "limits": "There is no silicon channel, gate metal or fixed charge, and the layer was put at the interface by hand. The potentials have no explicit long-range electrostatics. PET-MAD's energies favour large dipoles more than r²SCAN's do, so it probably exaggerates differences between layers. The slab's free faces can set its gap. The melt's height is fixed by an assumed volume for each oxide, which the added thickness mostly repeats.", "note": "This is one small glass. Its step scatters from glass to glass by 0.6 to 1.2 V, depending on the layer, so only the mean of many is a prediction. A state's shares are as the DFT code divides it among the atoms, and another division would give other shares.", "zero_of_the_shifts": "The blank only adds HfO₂ to HfO₂, which should shift nothing, yet its vacuum step lies 0.26 ± 0.05 V from that of the stack with no layer, for an unknown cause. So the zero of these shifts is unsure by about that much, and those from the blank were mostly more negative than the measured ones.", "threshold_shift_of_all_cells_V": {"mean": -1.153, "standard_error": 0.085, "cells": 126, "mean_from_the_stack_with_no_layer": -0.885}, "r2SCAN": {"vacuum_step_hafnia_less_silica_eV": 0.331, "slab_gap_eV": 3.841, "highest_filled_state_shares": {"O": 0.95, "Si": 0.0, "Hf": 0.04, "La": 0.0, "Rb": 0.0}, "lowest_empty_state_shares": {"O": 0.67, "Si": 0.31, "Hf": 0.0, "La": 0.01, "Rb": 0.01}, "threshold_shift_V": -2.153, "largest_force_left_eV_per_angstrom": 0.064, "dopants": {"La": {"effective_coordination_number": 5.84, "oxygen_bond_angstrom": 2.442, "share_of_its_oxygens_on_Si": 0.48, "share_of_its_oxygens_on_Hf": 0.61}, "Rb": {"effective_coordination_number": 5.39, "oxygen_bond_angstrom": 2.927, "share_of_its_oxygens_on_Si": 0.55, "share_of_its_oxygens_on_Hf": 0.45}}, "Si_O_Si_bridges": 43, "oxygens_on_one_Si": 10, "O_O_bonds": 0}, "structure_from_the_learned_potentials": {"cell_angstrom": [10.5, 10.5, 29.0], "elements": "O O Si O O O O O O Si Si Si Si O O Si O Si O O O Si Si O O Si O O Si O O O O Si O Si Si O O Si O O O O O O O O Si O O O Si O O O O Si Si Si Si O Si Si O O O O O Si O O Hf O O Hf O Hf Hf O O O Hf Hf O O Hf O Hf O Hf O O O Hf O Hf O O O O O Hf O O O O O O O O O O O O O O O O Hf O O Hf Hf O O O Hf O O Hf Hf O O O Hf O O Hf Hf O Hf Hf Hf La O O La O La O O O Rb O Rb La O O La La O", "tags": "110010010100100011101110111010101001111001101001011001010110000100111010212121212121211122222212111112212222111211112111111211222211222212212122111111111111111111", "positions_angstrom": [[8.532, 0.866, 11.371], [4.351, 8.651, 9.635], [0.344, 5.976, 5.976], [9.718, 9.804, 5.165], [4.392, 2.73, 10.401], [4.152, 6.838, 7.663], [7.251, 0.693, 5.049], [9.798, 2.923, 12.271], [0.529, 8.757, 7.284], [8.38, 9.916, 10.534], [0.458, 9.596, 8.656], [3.5, 6.407, 6.236], [3.071, 6.706, 12.725], [6.832, 5.11, 6.527], [0.654, 3.058, 7.708], [5.507, 4.121, 6.395], [7.102, 10.22, 9.549], [3.077, 9.612, 13.28], [7.999, 5.513, 8.957], [6.113, 8.684, 7.669], [1.733, 2.256, 10.056], [4.704, 4.037, 9.384], [7.316, 5.11, 10.376], [4.323, 5.068, 5.78], [3.417, 9.855, 11.68], [3.002, 8.754, 10.531], [4.958, 5.503, 15.356], [5.189, 3.599, 7.903], [0.563, 2.088, 8.961], [5.562, 2.706, 5.523], [5.721, 5.064, 10.081], [8.28, 10.356, 7.253], [2.44, 3.677, 12.132], [6.818, 10.139, 7.936], [4.544, 0.043, 5.133], [2.834, 3.287, 10.616], [2.918, 3.25, 13.671], [8.141, 8.815, 11.688], [9.644, 9.465, 9.627], [5.759, 1.071, 5.686], [3.595, 9.379, 7.284], [7.703, 6.228, 11.454], [6.85, 4.704, 13.858], [9.48, 6.137, 6.906], [2.344, 4.19, 14.855], [8.721, 3.647, 7.257], [3.735, 7.748, 5.274], [1.713, 9.153, 9.628], [0.486, 8.895, 5.65], [9.647, 2.369, 9.643], [3.472, 8.023, 13.647], [1.92, 6.02, 6.454], [4.563, 8.34, 8.088], [9.248, 6.932, 13.481], [1.916, 9.595, 5.205], [3.13, 4.531, 9.57], [0.292, 7.362, 5.08], [7.945, 7.415, 12.599], [5.26, 4.84, 13.898], [8.717, 0.44, 5.781], [3.476, 9.358, 5.655], [0.119, 4.393, 5.498], [10.071, 3.192, 6.492], [8.893, 2.484, 11.045], [9.642, 1.796, 5.78], [0.574, 0.648, 8.28], [6.806, 7.626, 13.699], [7.688, 3.56, 10.826], [4.035, 3.167, 17.042], [8.234, 5.179, 7.394], [2.638, 6.902, 16.2], [5.866, 0.78, 7.283], [6.598, 5.916, 22.424], [6.12, 7.597, 16.908], [4.85, 7.029, 22.133], [5.985, 7.087, 18.816], [6.597, 4.542, 23.896], [4.608, 4.188, 19.804], [1.351, 3.252, 23.524], [6.633, 8.858, 19.435], [3.1, 4.543, 23.895], [6.405, 3.356, 19.503], [8.35, 8.502, 23.52], [10.404, 3.605, 17.004], [1.352, 9.757, 21.937], [7.927, 6.247, 18.393], [8.05, 4.49, 19.643], [1.301, 7.046, 19.178], [3.098, 5.916, 22.421], [3.099, 9.792, 23.896], [10.1, 0.669, 22.42], [10.099, 4.545, 23.897], [3.1, 2.102, 23.951], [6.6, 7.352, 23.949], [2.051, 8.697, 19.994], [1.351, 4.506, 21.94], [1.43, 4.844, 19.736], [4.673, 0.065, 17.663], [9.912, 5.355, 15.891], [10.227, 2.754, 15.197], [9.83, 10.139, 15.183], [8.348, 4.507, 21.941], [8.35, 3.252, 23.524], [9.5, 8.532, 19.872], [10.1, 2.104, 23.948], [3.099, 7.351, 23.946], [4.85, 1.78, 22.133], [10.1, 7.355, 23.948], [8.785, 0.243, 17.958], [3.083, 0.393, 20.293], [4.06, 10.335, 14.333], [8.348, 9.756, 21.936], [0.213, 3.227, 19.453], [6.602, 0.684, 20.302], [2.839, 3.134, 19.748], [9.95, 5.596, 20.183], [8.349, 7.031, 22.132], [0.972, 1.662, 17.489], [6.455, 5.762, 20.33], [9.809, 7.13, 18.676], [10.036, 8.174, 17.007], [4.632, 5.545, 18.25], [10.495, 10.204, 17.041], [6.599, 0.666, 22.423], [3.964, 8.364, 19.367], [3.182, 5.661, 20.405], [10.099, 9.795, 23.89], [1.351, 8.502, 23.52], [4.849, 9.754, 21.939], [1.351, 1.783, 22.133], [8.343, 10.17, 19.78], [3.367, 5.005, 16.605], [4.85, 4.504, 21.938], [6.6, 2.102, 23.949], [6.6, 9.793, 23.895], [4.85, 8.5, 23.522], [10.077, 0.752, 20.366], [8.349, 1.783, 22.132], [3.099, 0.666, 22.424], [1.296, 1.554, 19.55], [1.349, 7.032, 22.131], [4.959, 10.177, 19.578], [10.099, 5.917, 22.424], [4.85, 3.251, 23.522], [10.392, 4.724, 13.726], [8.654, 3.75, 17.874], [1.539, 4.697, 17.675], [4.183, 8.509, 16.084], [1.248, 9.948, 18.798], [7.524, 6.313, 15.534], [4.56, 3.315, 13.747], [2.835, 7.308, 11.227], [1.637, 6.236, 13.258], [5.702, 1.049, 12.264], [2.313, 1.788, 13.895], [6.781, 2.029, 16.938], [0.806, 7.85, 14.992], [4.347, 5.697, 12.803], [1.469, 9.614, 13.351], [0.052, 0.982, 13.627], [3.121, 1.293, 16.249], [1.896, 9.707, 16.177]]}, "structure_after_r2SCAN": {"cell_angstrom": [10.5, 10.5, 29.0], "elements": "O O Si O O O O O O Si Si Si Si O O Si O Si O O O Si Si O O Si O O Si O O O O Si O Si Si O O Si O O O O O O O O Si O O O Si O O O O Si Si Si Si O Si Si O O O O O Si O O Hf O O Hf O Hf Hf O O O Hf Hf O O Hf O Hf O Hf O O O Hf O Hf O O O O O Hf O O O O O O O O O O O O O O O O Hf O O Hf Hf O O O Hf O O Hf Hf O O O Hf O O Hf Hf O Hf Hf Hf La O O La O La O O O Rb O Rb La O O La La O", "tags": "110010010100100011101110111010101001111001101001011001010110000100111010212121212121211122222212111112212222111211112111111211222211222212212122111111111111111111", "positions_angstrom": [[8.448, 0.886, 11.323], [4.309, 8.624, 9.641], [0.344, 5.976, 5.976], [9.718, 9.804, 5.165], [4.33, 2.788, 10.414], [4.152, 6.838, 7.663], [7.251, 0.693, 5.049], [9.612, 2.999, 12.199], [0.529, 8.757, 7.284], [8.337, 9.928, 10.496], [0.458, 9.596, 8.656], [3.5, 6.407, 6.236], [2.756, 6.723, 12.748], [6.832, 5.11, 6.527], [0.654, 3.058, 7.708], [5.507, 4.121, 6.395], [7.058, 10.244, 9.531], [2.753, 9.644, 13.257], [7.964, 5.532, 8.935], [6.113, 8.684, 7.669], [1.704, 2.236, 10.027], [4.638, 4.058, 9.357], [7.212, 5.117, 10.316], [4.323, 5.068, 5.78], [3.292, 9.835, 11.696], [2.952, 8.727, 10.537], [4.52, 5.324, 15.406], [5.189, 3.599, 7.903], [0.53, 2.083, 8.954], [5.562, 2.706, 5.523], [5.622, 5.137, 10.017], [8.28, 10.356, 7.253], [2.264, 3.765, 12.023], [6.818, 10.139, 7.936], [4.544, 0.043, 5.133], [2.757, 3.326, 10.561], [2.607, 3.24, 13.55], [8.062, 8.811, 11.605], [9.618, 9.492, 9.601], [5.759, 1.071, 5.686], [3.595, 9.379, 7.284], [7.618, 6.202, 11.405], [6.482, 4.752, 13.834], [9.48, 6.137, 6.906], [2.01, 4.114, 14.784], [8.721, 3.647, 7.257], [3.735, 7.748, 5.274], [1.696, 9.139, 9.6], [0.486, 8.895, 5.65], [9.596, 2.361, 9.597], [3.088, 8.055, 13.678], [1.92, 6.02, 6.454], [4.563, 8.34, 8.088], [8.948, 6.987, 13.478], [1.916, 9.595, 5.205], [3.052, 4.524, 9.46], [0.292, 7.362, 5.08], [7.717, 7.444, 12.508], [4.894, 4.788, 13.922], [8.717, 0.44, 5.781], [3.476, 9.358, 5.655], [0.119, 4.393, 5.498], [10.071, 3.192, 6.492], [8.769, 2.503, 10.958], [9.642, 1.796, 5.78], [0.574, 0.648, 8.28], [6.482, 7.704, 13.463], [7.542, 3.536, 10.681], [3.352, 3.327, 17.425], [8.234, 5.179, 7.394], [2.034, 6.938, 16.099], [5.866, 0.78, 7.283], [5.827, 5.894, 22.235], [5.51, 7.706, 16.726], [4.078, 7.008, 21.944], [5.393, 7.093, 18.628], [5.825, 4.521, 23.708], [3.791, 4.122, 19.451], [0.579, 3.23, 23.336], [5.837, 8.91, 19.279], [2.329, 4.522, 23.706], [5.65, 3.396, 19.355], [7.578, 8.481, 23.331], [9.71, 3.59, 16.969], [0.58, 9.736, 21.749], [7.249, 6.234, 18.141], [7.308, 4.476, 19.478], [0.565, 7.055, 19.028], [2.326, 5.894, 22.233], [2.327, 9.771, 23.707], [9.328, 0.648, 22.231], [9.328, 4.524, 23.708], [2.328, 2.08, 23.762], [5.828, 7.33, 23.76], [1.331, 8.691, 19.824], [0.579, 4.485, 21.752], [0.674, 4.827, 19.599], [3.917, 0.247, 17.576], [9.291, 5.334, 15.856], [9.848, 2.761, 15.121], [9.222, 10.152, 14.978], [7.576, 4.486, 21.753], [7.578, 3.23, 23.335], [8.639, 8.496, 19.601], [9.328, 2.082, 23.76], [2.327, 7.33, 23.758], [4.078, 1.759, 21.945], [9.328, 7.333, 23.759], [8.022, 0.242, 17.744], [2.3, 0.367, 20.122], [3.616, 10.401, 14.383], [7.576, 9.735, 21.747], [-0.583, 3.228, 19.241], [5.852, 0.721, 20.117], [1.983, 3.084, 19.706], [9.195, 5.601, 19.993], [7.577, 7.01, 21.944], [0.258, 1.646, 17.401], [5.815, 5.815, 20.149], [9.116, 7.113, 18.458], [9.384, 8.173, 16.778], [3.947, 5.727, 18.108], [9.758, 10.213, 16.892], [5.827, 0.645, 22.235], [3.189, 8.447, 19.066], [2.438, 5.62, 20.189], [9.327, 9.774, 23.701], [0.579, 8.481, 23.332], [4.077, 9.732, 21.75], [0.579, 1.762, 21.944], [7.569, 10.177, 19.585], [2.769, 5.124, 16.526], [4.079, 4.483, 21.75], [5.828, 2.08, 23.761], [5.828, 9.772, 23.706], [4.078, 8.478, 23.334], [9.278, 0.746, 20.186], [7.577, 1.761, 21.944], [2.327, 0.645, 22.236], [0.52, 1.543, 19.454], [0.577, 7.01, 21.943], [4.199, 10.215, 19.471], [9.327, 5.896, 22.236], [4.079, 3.229, 23.333], [10.022, 4.74, 13.761], [7.891, 3.715, 17.7], [0.888, 4.676, 17.539], [3.518, 8.701, 16.213], [0.442, 9.903, 18.658], [7.045, 6.471, 15.443], [4.243, 3.25, 13.708], [2.696, 7.293, 11.215], [1.294, 6.246, 13.187], [5.55, 0.928, 12.406], [1.943, 1.806, 13.712], [6.015, 2.074, 16.805], [0.306, 7.967, 14.805], [4.006, 5.695, 12.865], [1.14, 9.65, 13.162], [-0.3, 0.99, 13.556], [2.4, 1.505, 16.23], [1.238, 9.905, 16.021]]}, "run_times": ["melt and quench of 2 cells with the learned potential PET-MAD, 64 runs (162 atoms): 1,971 to 5,144 s each on 4 vCPUs (AMD EPYC, Intel Xeon).", "r²SCAN relaxation, 126 runs (162 atoms): 99 to 1,410 s each on 16 vCPUs (AMD EPYC, Intel Xeon).", "HSE06 single point, 4 runs (162 atoms): 381 to 1,614 s each on 16 vCPUs (AMD EPYC, Intel Xeon)."]}